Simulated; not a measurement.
{"subject": "Diffusion of one Re adatom on bare θ-TaN(0001), ending in Ta", "series": ["Adatoms on bare θ-TaN(0001), ending in Ta, in which the adatom changes", "Re adatoms on bare faces of compounds and semiconductors, in which the substrate changes"], "substrate": "The cell has Ta₄₈N₃₆ and one adatom, in 10.15 × 10.15 Å at 120°, and is 24.1 Å high. The slab was cut from the bulk crystal, with 7 atomic layers, and Ta outermost on both sides. The lowest 3 are held at the bulk's places. Its lattice constants are r²SCAN+rVV10's. θ-TaN has the structure of WC, and isn't the usual hexagonal phase, ε. Barrier films are mostly cubic or amorphous. The clean slab was relaxed in each semilocal method, also from one random shake, which found nothing lower by over 0.02 eV.", "method": {"rev-vdW-DF2": "Plane-wave PAW in the DFT code, with a cutoff of 510 eV (the middle of a smooth one), 3 × 3 k-points centred on Γ, Gaussian smearing of 0.15 eV extrapolated to zero, and a dipole correction. Sites and saddles were run without spin, unless a test of each found a lower magnetic state. Each site and saddle is converged to 0.03 eV/Å on DFT's own forces, and each saddle's DFT curvature along its path is negative or nearly zero, unless a doubt says otherwise. Forces had an SCF tolerance of 1e-6 eV an atom, which is looser than the default. Each energy had the default, and the program's search for lower electronic states. In a magnetic slab that search keeps the order of the slab's moments.", "r²SCAN+rVV10": "Converged in the same way in the same cell, with a cutoff of 510 eV. Its points began at rev-vdW-DF2's, and it had no search of its own for other sites or paths.", "RPBE": "Converged in the same way in the same cell, with a cutoff of 510 eV. Its points began at rev-vdW-DF2's, and it had no search of its own for other sites or paths.", "search": "The learned potential PET-MAD-S v1.6.0 and then PET-OMat-S v1.0.0, corrected to this case's 16 rev-vdW-DF2 points, proposed the structures. From 6 unlike places it found 2 sites and traced 2 paths between sites. Exchange with the surface's atoms isn't covered. Every energy here is DFT's, but which sites a saddle joins, and the stability of each point in other directions, rest on that corrected potential.", "left_out": "The energies have no zero-point or thermal part, and no spin–orbit coupling. The cell is neutral, and the surface has no defects but those named."}, "known_errors": ["Against 87 measured barriers on flat faces, mostly of metals, r²SCAN+rVV10's median error is 26% (0.08 eV), more often too high than too low, which misses our mark of 20%. Between cases that share an adatom or a substrate and differ by over 0.1 eV, it has the right order in 169 of 186 pairs, with a mean error of 47% of the mean difference. The measurements have errors too, and those of different laboratories sometimes differ severalfold. Only 9 of them aren't on metals (Ge(001), Si(001), TiO2(110), graphene), and there the median error is 31% (0.09 eV), or 26% in PBEsol.", "Against 26 measured adsorption energies of metal atoms, nearly all on metals, r²SCAN+rVV10's median error is 26% (0.53 eV; always guessing the measured median gives 15%), and it binds too strongly in 21. That misses our mark of 10%.", "A harder search from other starts, begun on another potential, was made for 19 random cases of this sort (4 slower ones, on the less symmetric faces above all, had not ended, and may do worse). It changed 1 of 18 barriers by over 0.03 eV (+0.12 eV), and 3 more had a value in only one of the searches. Rearranged structures are only met by chance, and it met one over 0.1 eV below the usual search's lowest in 4 of those cases. In one its lowest site was 0.1 eV (3%) lower.", "Thicker or wider slabs of this sort weren't tried with an adatom."], "meanings": "An adsorption energy is from the clean slab and the free atom, and is negative where the atom binds. A barrier for hopping is the highest saddle on the lowest route that was found from the adatom's lowest site to a copy of it, less that site's energy. A structure counts as rearranged, and not as a site, if an atom of the slab has left its place, or if the adatom lies over 2 Å below where it would touch the slab from above (by covalent radii).", "doubts": ["Some of these results are doubtful; see the notes after them."], "energies_eV": {"barrier for hopping, in the easiest direction": {"rev-vdW-DF2": 0.381, "r²SCAN+rVV10": 0.333, "RPBE": 0.352}, "adsorption energy": {"rev-vdW-DF2": -7.132, "r²SCAN+rVV10": -6.946, "RPBE": -6.248}}, "agreement_between_methods": ["The barrier for hopping spans 0.048 eV among these 3 methods, or 14% of their mean size.", "The adsorption energy spans 0.884 eV among these 3 methods, or 13% of their mean size.", "They agree on the sign of each energy that more than one of them gives."], "rates_per_second": {"about": "At 25, 100, 250 and 400 °C, for crossing one copy of that saddle from the site that its barrier counts from, by transition-state theory with no tunnelling or recrossing. Every method takes rev-vdW-DF2's prefactors, which treat the adatom alone, on a held slab, as a quantum harmonic oscillator. The prefactors haven't been checked against measurements, and an error of 0.1 eV in a barrier changes a rate 49-fold at 25 °C and 5.6-fold at 400 °C.", "hopping, in the easiest direction": {"prefactor": "2.0e12, 2.0e12, 2.0e12, 2.0e12 (from vibrations of 2.7, 2.7 and 5.8 THz at the site, and 3.7 and 5.7 THz across the saddle)", "rev-vdW-DF2": "7.2e5, 1.4e7, 4.2e8, 2.8e9", "r²SCAN+rVV10": "4.7e6, 6.3e7, 1.2e9, 6.4e9", "RPBE": "2.2e6, 3.5e7, 8.1e8, 4.6e9", "fastest_over_slowest": "6.5, 4.4, 2.9, 2.3"}}, "routes_in_rev-vdW-DF2": {"barrier for hopping, in the easiest direction": "Routes of this height span the whole plane. On the corrected potential one of them has 2 moves, of 1.7 and 1.7 Å, and advances by (-2.5, 1.5) Å."}, "sites_and_saddles_in_rev-vdW-DF2": {"lowest site": {"nearest_neighbours_A": "3 Ta at 2.51", "height_over_the_clean_slab's_outermost_atom_A": 1.87, "most_displaced_atom_of_the_slab": "Ta, by 0.03 Å", "adatom's_Bader_charge_e": -0.77, "adatom's_Hirshfeld_moment_muB": 0.0, "change_in_the_work_function_eV": -0.43, "atoms_around_the_adatom_A": "Re 0.00 0.00 0.00; Ta -0.85 -1.46 -1.86; Ta -0.85 1.46 -1.86; Ta 1.69 0.00 -1.86; N 0.00 0.00 -3.34; Ta 1.68 -2.91 -1.86; Ta -3.36 0.00 -1.86; Ta 1.68 2.91 -1.86"}, "saddle of the hop": {"energy_over_the_lowest_site_eV": 0.381, "nearest_neighbours_A": "2 Ta at 2.43", "height_over_the_clean_slab's_outermost_atom_A": 1.85, "most_displaced_atom_of_the_slab": "Ta, by 0.11 Å", "adatom's_Bader_charge_e": -0.86, "adatom's_Hirshfeld_moment_muB": 0.0, "change_in_the_work_function_eV": -0.47, "adatom's_rough_share_of_the_motion_along_the_path": 0.95, "atoms_around_the_adatom_A": "Re 0.00 0.00 0.00; Ta 0.06 1.52 -1.89; Ta 0.06 -1.53 -1.89; Ta -2.42 0.00 -1.78; Ta 2.52 0.00 -1.78; N 0.90 0.00 -3.32; N -1.66 1.46 -3.33; N -1.66 -1.47 -3.33"}, "other site 1": {"energy_over_the_lowest_site_eV": 0.093, "nearest_neighbours_A": "3 Ta at 2.52", "height_over_the_clean_slab's_outermost_atom_A": 1.85, "most_displaced_atom_of_the_slab": "N, by 0.05 Å", "adatom's_Bader_charge_e": -0.9, "adatom's_Hirshfeld_moment_muB": 0.0, "change_in_the_work_function_eV": -0.48, "atoms_around_the_adatom_A": "Re 0.00 0.00 0.00; Ta 0.86 1.49 -1.84; Ta -1.72 0.00 -1.84; Ta 0.86 -1.49 -1.84; N -0.85 1.47 -3.31; N 1.70 0.00 -3.31; N -0.85 -1.47 -3.31; Ta -1.71 2.95 -1.82; Ta 3.41 0.00 -1.82; Ta -1.71 -2.96 -1.82"}}, "clean_surface": {"work_function_eV": {"rev-vdW-DF2": 5.22, "r²SCAN+rVV10": 5.22, "RPBE": 4.92}, "top_layer's_d_band_centre_from_the_Fermi_level_eV": {"rev-vdW-DF2": {"Ta": 1.27}}, "largest_Hirshfeld_moment_of_an_atom_muB": {"rev-vdW-DF2": 0.0, "r²SCAN+rVV10": 0.32, "RPBE": 0.0}}, "free_atom": {"moment_muB": {"rev-vdW-DF2": 5.0, "r²SCAN+rVV10": 5.0, "RPBE": 5.0}}, "notes_on_the_results": {"doubts": ["For the clean slab, the program warned in r²SCAN+rVV10 that a lower magnetic order may exist.", "For the other site 1 and clean slab, the program warned in r²SCAN+rVV10 that it couldn't confirm the electronic state as the lowest.", "The clean slab is magnetic in r²SCAN+rVV10 (up to 0.32 μB on an atom), but not in rev-vdW-DF2 and RPBE. That magnetism may be an error of the functional, which its values then carry."]}, "run_times": ["r²SCAN+rVV10 relaxation of a clean slab (84 atoms): 3,736 s on 16 vCPUs (AMD EPYC).", "rev-vdW-DF2 relaxation of a clean slab, 2 runs (84 atoms): 76 to 416 s each on 16 vCPUs (AMD EPYC).", "search for sites and paths on the learned potential PET-MAD-S v1.6.0 (85 atoms): 155 s on 8 vCPUs (AMD EPYC).", "rev-vdW-DF2 single points that steer the search in the DFT code, 2 runs (85 atoms): 168 to 261 s each on 16 vCPUs (AMD EPYC).", "search for sites and paths on the learned potential PET-OMat-S v1.0.0, corrected to the DFT points so far, 2 runs (85 atoms): 100 to 152 s each on 8 vCPUs (AMD EPYC).", "rev-vdW-DF2 points that settle a minimum, and its search for lower states, in the DFT code, 2 runs (85 atoms): 673 to 763 s each on 16 vCPUs (AMD EPYC).", "rev-vdW-DF2 points that settle a saddle, and its search for lower states, in the DFT code (85 atoms): 2,210 s on 16 vCPUs (Intel Xeon).", "rev-vdW-DF2 single point of a clean slab, with the search for lower states, in the DFT code (84 atoms): 363 s on 16 vCPUs (AMD EPYC).", "rev-vdW-DF2 states of a free atom in the DFT code (1 atoms): 25 s on 8 vCPUs (AMD EPYC).", "rev-vdW-DF2 single points for the adatom's vibrations in the DFT code, 2 runs (85 atoms): 293 to 416 s each on 16 vCPUs (AMD EPYC, Intel Xeon).", "r²SCAN+rVV10 single point of a clean slab, with the search for lower states, in the DFT code (84 atoms): 2,567 s on 16 vCPUs (AMD EPYC).", "r²SCAN+rVV10 states of a free atom in the DFT code (1 atoms): 32 s on 8 vCPUs (AMD EPYC).", "r²SCAN+rVV10 points that settle a minimum, and its search for lower states, in the DFT code, 2 runs (85 atoms): 4,044 to 4,552 s each on 16 vCPUs (AMD EPYC, Intel Xeon).", "r²SCAN+rVV10 points that settle a saddle, and its search for lower states, in the DFT code (85 atoms): 12,364 s on 16 vCPUs (Intel Xeon).", "RPBE relaxation of a clean slab, 2 runs (84 atoms): 134 to 441 s each on 16 vCPUs (AMD EPYC).", "RPBE single point of a clean slab, with the search for lower states, in the DFT code (84 atoms): 514 s on 16 vCPUs (AMD EPYC).", "RPBE states of a free atom in the DFT code (1 atoms): 13 s on 8 vCPUs (AMD EPYC).", "RPBE points that settle a minimum, and its search for lower states, in the DFT code, 2 runs (85 atoms): 578 to 604 s each on 16 vCPUs (AMD EPYC).", "RPBE points that settle a saddle, and its search for lower states, in the DFT code (85 atoms): 728 s on 16 vCPUs (AMD EPYC)."]}